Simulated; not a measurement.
{"formula": "HgV2O2F8", "space_group": "P-1", "property": "one free layer's structure and bands, and the energy to peel it off the crystal", "method": {"name": "r²SCAN+rVV10, with HSE06 for the gap that is marked so", "program": "dft", "known_error": "In our tests its exfoliation energies lay within the wide scatter of measurements for three crystals and 35% under the one measurement for a fourth, the gaps of 11 monolayers were on average a fifth narrower than tunnelling spectra give on a substrate (which itself narrows them), and the ionisation energies of three dichalcogenides were within 0.15 eV of the usual values on a substrate, so that with the narrow gaps their affinities came out 0.4 to 0.6 eV too large, while wide-gap BN's ionisation energy was 1.5 eV too small. Those tests were all without HSE06."}, "notes": ["Here k is in the reciprocal vectors of the layer's cell.", "The layer's other figures leave out spin–orbit coupling.", "The shortest contact between the crystal's layers is O–O.", "The layer was relaxed with about 14 Å of vacuum between its images, keeping its symmetry, and wasn't tested for distortions or unstable vibrations. Its cell is converged to about 0.3% by its stress, with any steps made between relaxations in fixed cells.", "The space group and the ground state are the bulk crystal's, as are the sizes of the errors in the later notes, though their warnings about the method hold for the layer too.", "The remaining notes are on the crystal's structure and ground state.", "In our tests on thirteen oxides of pentavalent V, the gap in r²SCAN was from 13% narrower than the measured one to 30% wider, and more often wider."], "caution": "Some of these results are doubtful; see the notes after them.", "values": {"exfoliation_energy_meV_per_Å2": 16.7, "exfoliation_energy_meV_per_atom": 32, "layer_band_gap_eV": 3.43, "layer_gap_is_direct": true, "layer_valence_top_at": "k = (0.5, −0.5)", "layer_conduction_bottom_at": "k = (0.5, −0.5)", "layer_band_gap_hse06_eV": 4.98, "layer_band_gap_with_spin_orbit_eV": 3.31, "layer_ionisation_energy_eV": 9.95, "layer_electron_affinity_eV": 6.52, "layer_magnetic_order": "none", "layer_thickness_between_outermost_nuclei_Å": 6.22, "layer_strain_when_freed_percent": {"least": -2.0, "greatest": 0.5}, "layer_spacing_in_the_crystal_Å": 6.46, "shortest_contact_between_layers_Å": 2.74}, "structure": {"free_layer": {"layer_group_in_its_standard_setting": "p-1", "cell": {"a": 4.813, "b": 5.165, "gamma": 91.35}, "columns": ["element", "x", "y", "height_Å"], "atoms": [["Hg", 0.0, 0.0, 0.0], ["V", 0.457, 0.5547, -1.692], ["V", 0.543, 0.4453, 1.692], ["O", 0.5812, 0.5246, -3.11], ["O", 0.4188, 0.4754, 3.11], ["F", 0.1496, 0.7412, -1.907], ["F", 0.2412, 0.2652, -1.551], ["F", 0.6221, 0.8659, -1.137], ["F", 0.7126, 0.4016, -0.572], ["F", 0.2874, 0.5985, 0.572], ["F", 0.3779, 0.1341, 1.137], ["F", 0.7588, 0.7348, 1.551], ["F", 0.8504, 0.2588, 1.907]], "relaxed_in": "r²SCAN+rVV10"}, "bulk_crystal": {"cell": {"a": 4.799, "b": 5.262, "c": 7.022, "alpha": 73.91, "beta": 73.34, "gamma": 87.93}, "sites": [["Hg", "1a", 0, 0, 0], ["V", "2i", 0.3522, 0.3468, 0.2581], ["O", "2i", 0.3918, 0.2758, 0.478], ["F", "2i", 0.0298, 0.1574, 0.2873], ["F", "2i", 0.1484, 0.6407, 0.2493], ["F", "2i", 0.3199, 0.4443, 0.9093], ["F", "2i", 0.4493, 0.9237, 0.8419]], "relaxed_in": "r²SCAN+rVV10", "starting_structure": "a guess, made by putting other elements into another crystal's structure, and relaxing or resizing it with learned potentials"}}, "ground_state": {"method": "r²SCAN+rVV10", "program": "dft", "energy_above_hull_meV_per_atom": 0, "magnetic_order": "none"}, "notes_on_the_results": {"notes": ["Where the edges lie is less sure than the gap, since other valleys may come close.", "In HSE06, by the DFT code, at the same positions and without spin–orbit coupling, the layer's gap is 4.98 eV, direct or nearly so. The crystal's gap in HSE06 is 4.88 eV.", "In the DFT code's r²SCAN+rVV10, the layer's gap is 3.31 eV with spin–orbit coupling and 3.43 eV without.", "The remaining notes are on the crystal's structure and ground state.", "The crystal's relaxation moved far from the starting structure."]}, "run_times": {"this_property": ["r²SCAN+rVV10 single point, 7 runs (13 atoms, 5×5×5 k-mesh): 5 to 7 s each on 16 vCPUs (AMD EPYC), summing to 42 s.", "r²SCAN+rVV10 single point, 3 runs (13 atoms, cell with vacuum): from 20 s (16 k-points) to 31 s (25 k-points) on 4 vCPUs (Intel Xeon), summing to 80 s.", "r²SCAN+rVV10 relaxation in a fixed cell, 5 runs (13 atoms, 25 k-points, cell with vacuum): from 8 s (6 steps) to 30 s (7 steps) on 16 vCPUs, summing to 66 s.", "r²SCAN+rVV10 single point with band energies, 4 runs (13 atoms, cell with vacuum): from 5 s (25 k-points, bands at 14 k-points) to 14 s (24 k-points, bands at 76 k-points) on 16 vCPUs, summing to 38 s.", "HSE06 single point with band energies, 2 runs (13 atoms): 11 s (36 k-points, bands at 2 k-points) and 33 s (12 k-points, bands at 3 k-points, cell with vacuum) on 16 vCPUs.", "r²SCAN+rVV10+SOC single point with band energies, 2 runs (13 atoms, 16 k-points, cell with vacuum): 9 s (bands at 13 k-points) and 12 s (with a search for the band edges over many further k-points) on 16 vCPUs (AMD EPYC).", "Together these used 62 vCPU-minutes."]}}